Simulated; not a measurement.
{"formula": "HgTe", "space_group": "F-43m", "property": "dilute substitutional solute", "of": {"solute": "Mn"}, "method": {"name": "r²SCAN+rVV10 supercell, relaxed in a fixed cell and corrected for its strain", "program": "dft", "known_error": "In pure non-magnetic metals, plain r²SCAN missed 22 measured heats of solution by 0.13 eV on average and up to 0.5, 32 changes of volume by 0.6 Å³ and up to 3.8, with transition metals' the worst, and 18 bindings with a vacancy by 0.07 eV and up to 0.2, and all three heats at saturation were 0.3 to 0.7 eV too high; no compound was checked."}, "notes": ["One atom of Mn took the place of one of Hg or Te in a supercell of 54 atoms that repeats every 13.8 Å, and the atoms were relaxed in the fixed cell. Each of two unlike sites was calculated.", "No site between the atoms was calculated. Each relaxation kept its starting symmetry, so a lower form with less would have been missed. Zero-point motion and the entropy of vibrations are left out.", "The values leave out spin–orbit coupling."], "caution": "Some of these results are doubtful; see the notes after them.", "values": {"replaces": "Hg", "heat_of_solution_from_its_element_eV": -1.01, "chemical_potential_of_the_replaced_atom_for_that_heat_from_its_element_eV": -0.32, "heat_of_solution_at_saturation_eV": 0.12, "change_of_volume_Å3_per_solute_atom": -8.2, "solute_moment_μB": 4.4}, "structure": {"cell": {"a": 6.526}, "sites": [["Hg", "4a", 0, 0, 0], ["Te", "4c", 0.25, 0.25, 0.25]], "relaxed_in": "r²SCAN+rVV10", "starting_structure": "a measured one from the Crystallography Open Database"}, "ground_state": {"method": "r²SCAN+rVV10", "program": "dft", "energy_above_hull_meV_per_atom": 0, "magnetic_order": "none"}, "notes_on_the_results": {"notes": ["Its heat of solution on Hg is −1.01 eV, counted from antiferromagnetic δ-Mn (space group Im-3m, lower in r²SCAN+rVV10 than its usual form), so dissolving it gives off heat. That is for the growth of the host that favours the solute most, with a chemical potential, counted from the element at 0 K, of −0.32 eV for Hg, in equilibrium with elemental Te. It would be 2.57 eV on Te, in the growth that favours each. At saturation the heat on Hg is 0.12 eV, with chemical potentials, counted from the elements at 0 K, of −0.81 eV for Mn and 0.00 eV for Hg, in equilibrium with solid MnTe from our own calculations. The higher that is, the less dissolves.", "Relaxing moves the nearest atoms: 4 Te by 0.09 Å inwards on average. By the cell's stress and the host's bulk modulus, each atom of Mn would shrink the crystal by 8.2 Å³, or 24% of a mean atom's volume. The Mn has a moment of 4.36 μB. A real solute's may fluctuate or be screened, which this calculation can't show, and its size and heat depend on it.", "The whole cell has a net moment of 5.0 μB.", "Only the neutral solute was calculated. The host's bands only touch or overlap slightly, so the real crystal may have a gap, and a charged solute may then cost less.", "The remaining notes are on the crystal's structure and ground state.", "The ground state's bands, in r²SCAN+rVV10, touch or overlap only slightly, and that functional can close a real gap."]}, "run_times": {"this_property": ["Choice of a supercell: 4 s on 16 vCPUs (AMD EPYC).", "r²SCAN+rVV10 single point, 3 runs (2 atoms, 15×15×15 k-mesh): 7 to 9 s each on 4 vCPUs (AMD EPYC), summing to 23 s.", "r²SCAN+rVV10 single point, 4 runs (54 atoms, spin-polarised): from 38 s (2×2×2 k-mesh) to 3.2 min (5×5×5 k-mesh) on 16 vCPUs (AMD EPYC), summing to 7.2 min.", "r²SCAN+rVV10 relaxation in a fixed cell, 6 runs (54 atoms, 2×2×2 k-mesh): from 22 s (3 steps) to 73 s (spin-polarised, 5 steps) on 16 vCPUs (AMD EPYC), summing to 4.7 min.", "Together these used 3.2 vCPU-hours.", "Its runs, timed or not, include those on the perfect crystal, but not any shared ones behind its elements' energies and its competing phases."]}}